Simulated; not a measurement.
{"formula": "Mg2Si2As3P", "space_group": "C2", "property": "point defect", "of": {"defect": "interstitial H"}, "method": {"name": "r²SCAN supercell at one k-point, searched from several starting structures in PBEsol, corrected for its size, and set against HSE06's band edges", "program": "VASP 6.6.1, with our DFT code for the band edges and the permittivity, and pydefect 0.10.1 for the correction", "known_error": "Hydrogen's levels were 0.07 eV from measured ones on average in eight semiconductors; formation energies were 0.5 eV off for Schottky and Frenkel pairs, nearly all in halides, and a like calculation of neutral oxygen vacancies was 0.8 eV off."}, "notes": ["Charges from +1 to −1 were calculated, in a supercell of 48 atoms whose images lie 10.7 Å apart. There, at one mean-value k-point, away from Γ, VASP relaxed eleven defect structures with PBEsol, and then, with r²SCAN, the best at each charge that the defect held. A relaxation stops, often at its first step in the second functional, once it is predicted to gain under 4 meV more in the first or 8 meV in the second, and that gain is counted. One that runs out of steps may have up to 50 meV left. The size correction (after Kumagai and Oba) uses a static permittivity of 10.6 to 10.9 by axis.", "H₂ is taken as no richer than at 1000 K and 1 bar, and all else is at 0 K.", "Only its likeliest places were calculated, so a lower one may have been missed. Only the nearest neighbours are listed, so longer bonds may be left out.", "The remaining notes are on the crystal's structure and ground state.", "The gap in r²SCAN is typically 20 to 30% too narrow, by our tests."], "values": {"host_band_gap_eV": 1.84, "stable_charges": [1, -1], "transition_levels": [{"charges": "+1/-1", "above_valence_band_eV": 1.19, "below_conduction_band_eV": 0.64}], "formation_energy_with_fermi_level_at_valence_band_top_eV": {"+1": 0.59, "-1": 2.98}, "formation_energy_with_fermi_level_in_mid_gap_eV": 1.51, "growth_for_these_energies": {"favours_the_defect": "most", "chemical_potentials_from_elements_at_0_K_eV": {"H": -0.71}, "in_equilibrium_with": ["H₂ gas at 1000 K and 1 bar"]}}, "structure": {"cell": {"a": 12.021, "b": 5.885, "c": 5.848, "beta": 118.53}, "sites": [["Mg", "4c", 0.1212, 0, 0.8647], ["Si", "4c", 0.123, 0.4879, 0.3784], ["As", "2a", 0, 0.7034, 0], ["As", "4c", 0.2501, 0.7409, 0.7149], ["P", "2b", 0, 0.2853, 0.5]], "relaxed_in": "r²SCAN", "starting_structure": "a calculated one from the Open Quantum Materials Database"}, "ground_state": {"method": "r²SCAN", "program": "our DFT code", "energy_above_hull_meV_per_atom": 2, "magnetic_order": "none"}, "notes_on_the_results": {"notes": ["Aligned by the mean electrostatic potential, HSE06's valence-band top lies 0.24 eV below r²SCAN's, and its conduction-band bottom 0.07 eV above r²SCAN's, whose gap is 1.52 eV with the supercell's settings. Unless it is said below, a deep level stays put while those edges move, so its depth changes by that edge's shift.", "The level (+1/−1) takes more than one electron at once (negative U), and there the charge 0 lies 0.60 eV higher by a hydrogen-like estimate.", "At a charge of +1, it has 1 P at 1.41 Å. At a charge of −1, it has 1 Si at 1.55 Å."]}, "run_times": {"this_property": ["Our DFT code, r²SCAN single point (8 atoms, 60 k-points): 12 s on 4 vCPUs (Intel Xeon Platinum 8259CL).", "Our DFT code, HSE06 single point with band energies (8 atoms, 60 k-points, bands at 4 k-points): 65 s on 16 vCPUs (AMD EPYC).", "Our DFT code, r²SCAN single point with band energies (8 atoms, 5×5×5 k-mesh, bands at 4 k-points): 11 s on 4 vCPUs (AMD EPYC).", "Our DFT code, r²SCAN DFPT Γ-point phonons, permittivity and Born charges with their ground state (8 atoms, 75 k-points, further k-points of its own for the field's response): 75 s on 4 vCPUs (Intel Xeon 6975P-C).", "pydefect, finite-size charge corrections, 11 runs: 2 to 3 s each on 4 vCPUs (AMD EPYC), summing to 25 s.", "Its runs, timed or not, include those on the perfect crystal, and any on an element, but not those behind its hull of competing phases."]}}